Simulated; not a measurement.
{"material": "amorphous SiO₂/largely crystalline HfO₂ with an oxide layer of 75% V and 25% Nb", "family": "dipole layers between amorphous silica and largely crystalline hafnia", "design": {"dopant": "V", "codopant": "Nb", "share": 25}, "added_cations_1e14_per_cm2": {"Nb": 1.81, "V": 5.44}, "method": "Learned potentials made this structure. NEP89 quenched the two films, and PET-MAD relaxed them, and then, with every mass set to 25 u, melted the middle of the stack at 5000 K, held it at 3200 K for 4.5 ps, cooled it to 1400 K in 9 ps and then to 100 K, and relaxed it. r²SCAN at 500 eV (PAW, Γ point, dipole correction) then relaxed it for up to 12 steps, towards 0.12 eV/Å. Atoms tagged 0 stayed where the potentials put them, and those tagged 2 moved as one body. The undoped stacks' and crystalline oxides' values were calculated beforehand in the DFT code, with the same PAW files. A threshold shift is the vacuum step of a blank, which is the same stack with a layer of HfO₂, less this stack's.", "check_against_measurements": "This method missed its check: for six elements, differences between mean shifts were 0.32 V off, where 0.25 was allowed and predicting no change gives 0.44. That supports a large change's direction, and not its size. The other quantities are unchecked. No measured shift was compared for Nb. No measured shift was compared for V.", "limits": "There is no silicon channel, gate metal or fixed charge, and the layer was put at the interface by hand. The potentials have no explicit long-range electrostatics. PET-MAD's energies favour large dipoles more than r²SCAN's do, so it probably exaggerates differences between layers. The slab's free faces can set its gap. The melt's height is fixed by an assumed volume for each oxide, which the added thickness mostly repeats.", "note": "This is one small glass. Its step scatters from glass to glass by 0.6 to 1.2 V, depending on the layer, so only the mean of many is a prediction. A state's shares are as the DFT code divides it among the atoms, and another division would give other shares.", "zero_of_the_shifts": "The blank only adds HfO₂ to HfO₂, which should shift nothing, yet its vacuum step lies 0.26 ± 0.05 V from that of the stack with no layer, for an unknown cause. So the zero of these shifts is unsure by about that much, and those from the blank were mostly more negative than the measured ones.", "threshold_shift_of_all_cells_V": {"mean": -0.271, "standard_error": 0.072, "cells": 125, "mean_from_the_stack_with_no_layer": -0.012}, "r2SCAN": {"vacuum_step_hafnia_less_silica_eV": 0.075, "slab_gap_eV": 2.321, "highest_filled_state_shares": {"O": 0.95, "Si": 0.04, "Hf": 0.0, "Nb": 0.01, "V": 0.0}, "lowest_empty_state_shares": {"O": 0.24, "Si": 0.0, "Hf": 0.02, "Nb": 0.01, "V": 0.73}, "threshold_shift_V": -1.595, "largest_force_left_eV_per_angstrom": 0.096, "dopants": {"Nb": {"effective_coordination_number": 4.88, "oxygen_bond_angstrom": 1.933, "share_of_its_oxygens_on_Si": 0.3, "share_of_its_oxygens_on_Hf": 0.5}, "V": {"effective_coordination_number": 3.75, "oxygen_bond_angstrom": 1.712, "share_of_its_oxygens_on_Si": 0.14, "share_of_its_oxygens_on_Hf": 0.52}}, "Si_O_Si_bridges": 45, "oxygens_on_one_Si": 6, "O_O_bonds": 0}, "structure_from_the_learned_potentials": {"cell_angstrom": [10.5, 10.5, 30.0], "elements": "O Si O Si O O O Si O O Si Si O O Si Si O Si O Si O O O O O O Si O O Si Si O Si O O O O O O O O O Si O Si Si Si Si O O O O O O O O Si Si O O O O Si Si O O Si O O O O Si O O Hf O Hf O O O O O O O Hf Hf O Hf O O O O O O O O O O O Hf O Hf O O O Hf Hf O Hf O Hf O O O O Hf O O O O O Hf Hf Hf O Hf O Hf O O O O O Hf Hf O Hf Hf Hf O Hf O Hf O O O O Nb Nb V O V O O O O V O O O O O O O O O V V O O V O", "tags": "1001101011100111000101100011100111001000000110010111100010001011001111101211211111111112221221112222222121112221222121212221111122212112222111221111111111111111111111111111", "positions_angstrom": [[5.708, 0.956, 11.934], [8.084, 5.656, 6.584], [2.458, 1.23, 7.78], [1.735, 0.715, 12.035], [4.006, 6.248, 9.975], [4.621, 7.228, 5.489], [2.415, 2.934, 9.831], [8.967, 0.831, 7.168], [3.396, 6.884, 12.699], [5.933, 8.048, 10.451], [2.743, 3.304, 11.367], [7.81, 8.662, 6.785], [7.625, 8.585, 8.418], [8.612, 7.264, 10.375], [2.946, 6.298, 11.283], [6.193, 8.804, 9.154], [8.011, 5.58, 8.212], [2.859, 3.557, 5.751], [8.404, 7.239, 6.257], [4.16, 7.052, 14.158], [5.014, 1.647, 7.227], [10.208, 7.997, 12.446], [6.609, 6.052, 11.611], [6.356, 9.006, 6.153], [0.539, 3.223, 7.948], [4.599, 8.04, 7.952], [5.709, 2.407, 11.246], [8.757, 4.765, 10.522], [5.702, 6.917, 13.678], [5.016, 5.669, 5.903], [3.93, 6.607, 8.378], [7.645, 8.4, 12.451], [1.223, 7.392, 9.201], [2.342, 4.833, 11.581], [9.648, 1.973, 6.22], [4.716, 5.544, 7.481], [0.994, 0.57, 10.592], [10.43, 6.488, 8.936], [6.643, 5.344, 5.819], [5.637, 10.237, 8.742], [2.336, 6.854, 8.136], [2.965, 3.714, 7.362], [6.07, 1.26, 8.374], [6.904, 3.359, 11.712], [6.195, 7.626, 12.22], [10.417, 3.417, 6.43], [4.815, 8.59, 6.423], [8.93, 8.344, 11.501], [9.85, 0.458, 8.463], [9.324, 9.678, 10.655], [5.559, 1.122, 16.45], [1.886, 2.313, 12.31], [1.75, 7.218, 10.708], [3.967, 4.629, 5.156], [7.546, 1.38, 7.726], [0.984, 8.976, 9.028], [4.656, 10.436, 12.68], [3.644, 0.997, 6.638], [3.87, 9.921, 6.208], [9.304, 4.615, 6.199], [4.324, 3.156, 11.587], [1.226, 3.705, 5.447], [8.975, 5.988, 9.485], [7.612, 4.812, 11.712], [8.76, 9.914, 6.38], [3.258, 1.998, 5.391], [0.04, 10.154, 9.679], [3.205, 0.066, 11.926], [5.886, 2.207, 9.635], [5.517, 3.945, 17.328], [8.437, 4.861, 13.126], [2.073, 2.758, 8.315], [9.753, 4.965, 15.533], [3.242, 9.083, 23.022], [8.476, 3.743, 19.462], [0.462, 2.793, 16.73], [1.49, 7.969, 23.308], [3.284, 7.765, 19.305], [1.544, 5.18, 20.815], [5.063, 2.507, 21.138], [5.025, 6.87, 17.294], [8.65, 1.207, 16.746], [5.118, 7.74, 21.153], [6.789, 10.05, 19.252], [4.875, 3.749, 19.363], [6.662, 5.765, 17.367], [8.498, 2.498, 21.149], [10.241, 0.056, 24.41], [8.489, 4.153, 24.837], [4.988, 4.153, 24.844], [10.206, 7.522, 19.166], [8.492, 1.347, 24.786], [1.493, 9.407, 24.834], [6.775, 2.349, 19.049], [4.892, 5.173, 20.877], [8.227, 4.036, 17.398], [10.24, 9.083, 23.021], [8.489, 9.405, 24.836], [4.99, 6.596, 24.787], [3.242, 5.303, 24.413], [10.237, 1.306, 22.826], [3.242, 0.052, 24.413], [1.487, 6.597, 24.779], [10.413, 9.908, 19.87], [1.486, 1.349, 24.783], [10.12, 1.11, 20.814], [1.394, 8.699, 19.066], [0.679, 0.051, 17.44], [6.741, 0.054, 24.413], [3.243, 3.833, 23.022], [8.489, 2.718, 23.311], [8.222, 6.988, 16.694], [6.736, 3.834, 23.023], [3.242, 1.306, 22.831], [4.991, 9.404, 24.84], [3.173, 6.283, 20.707], [6.735, 6.557, 22.831], [1.459, 7.763, 21.088], [6.738, 9.085, 23.021], [1.54, 1.976, 21.172], [10.24, 6.555, 22.826], [8.489, 7.968, 23.31], [6.739, 5.302, 24.415], [10.391, 6.223, 20.695], [3.449, 5.192, 18.731], [6.606, 1.053, 20.677], [8.419, 7.688, 21.222], [6.878, 2.45, 16.863], [1.493, 4.155, 24.836], [3.242, 6.556, 22.829], [4.994, 1.347, 24.789], [4.781, 0.031, 20.652], [8.492, 6.594, 24.78], [6.722, 6.332, 20.787], [5.095, 8.909, 19.37], [10.241, 3.831, 23.021], [4.99, 7.966, 23.312], [1.492, 2.717, 23.309], [10.241, 5.303, 24.41], [10.194, 4.767, 18.784], [8.532, 8.973, 19.683], [9.821, 2.044, 19.022], [4.989, 2.716, 23.313], [6.739, 1.308, 22.829], [4.332, 9.589, 17.594], [1.911, 7.729, 17.275], [1.484, 8.103, 14.422], [4.986, 9.89, 15.87], [3.172, 6.397, 17.149], [8.202, 4.472, 14.794], [8.601, 5.199, 20.858], [10.187, 1.36, 17.414], [3.541, 6.0, 15.276], [1.508, 5.146, 16.883], [6.815, 7.519, 19.117], [7.689, 2.884, 14.96], [3.16, 1.224, 20.593], [8.792, 9.304, 17.642], [6.726, 9.137, 15.78], [2.437, 10.391, 19.89], [9.486, 8.985, 14.999], [4.514, 0.368, 14.228], [3.429, 2.231, 19.259], [5.173, 8.949, 12.493], [0.836, 0.016, 13.197], [4.04, 8.435, 15.013], [8.318, 8.589, 16.242], [0.035, 4.465, 17.05], [6.887, 5.321, 15.36], [8.372, 10.49, 21.074], [0.303, 8.926, 13.818], [6.723, 4.923, 19.276]]}, "structure_after_r2SCAN": {"cell_angstrom": [10.5, 10.5, 30.0], "elements": "O Si O Si O O O Si O O Si Si O O Si Si O Si O Si O O O O O O Si O O Si Si O Si O O O O O O O O O Si O Si Si Si Si O O O O O O O O Si Si O O O O Si Si O O Si O O O O Si O O Hf O Hf O O O O O O O Hf Hf O Hf O O O O O O O O O O O Hf O Hf O O O Hf Hf O Hf O Hf O O O O Hf O O O O O Hf Hf Hf O Hf O Hf O O O O O Hf Hf O Hf Hf Hf O Hf O Hf O O O O Nb Nb V O V O O O O V O O O O O O O O O V V O O V O", "tags": "1001101011100111000101100011100111001000000110010111100010001011001111101211211111111112221221112222222121112221222121212221111122212112222111221111111111111111111111111111", "positions_angstrom": [[5.829, 0.982, 11.953], [8.084, 5.656, 6.584], [2.458, 1.23, 7.78], [1.864, 0.706, 11.957], [4.038, 6.238, 9.961], [4.621, 7.228, 5.489], [2.451, 2.974, 9.818], [8.967, 0.831, 7.168], [3.521, 6.912, 12.669], [5.939, 8.055, 10.453], [2.806, 3.32, 11.357], [7.81, 8.662, 6.785], [7.625, 8.585, 8.418], [8.638, 7.294, 10.348], [3.006, 6.308, 11.289], [6.198, 8.81, 9.159], [8.011, 5.58, 8.212], [2.859, 3.557, 5.751], [8.404, 7.239, 6.257], [4.299, 7.064, 14.14], [5.014, 1.647, 7.227], [10.284, 7.945, 12.396], [6.69, 6.062, 11.57], [6.356, 9.006, 6.153], [0.539, 3.223, 7.948], [4.599, 8.04, 7.952], [5.784, 2.424, 11.252], [8.803, 4.755, 10.476], [5.826, 6.904, 13.641], [5.016, 5.669, 5.903], [3.93, 6.607, 8.378], [7.722, 8.412, 12.437], [1.228, 7.392, 9.208], [2.408, 4.845, 11.608], [9.648, 1.973, 6.22], [4.716, 5.544, 7.481], [1.084, 0.588, 10.53], [10.43, 6.488, 8.936], [6.643, 5.344, 5.819], [5.637, 10.237, 8.742], [2.336, 6.854, 8.136], [2.965, 3.714, 7.362], [6.07, 1.26, 8.374], [6.968, 3.385, 11.729], [6.279, 7.634, 12.206], [10.417, 3.417, 6.43], [4.815, 8.59, 6.423], [8.999, 8.35, 11.49], [9.85, 0.458, 8.463], [9.387, 9.703, 10.675], [5.973, 1.113, 16.261], [1.965, 2.298, 12.279], [1.8, 7.212, 10.7], [3.967, 4.629, 5.156], [7.546, 1.38, 7.726], [0.984, 8.976, 9.028], [4.752, 10.463, 12.665], [3.644, 0.997, 6.638], [3.87, 9.921, 6.208], [9.304, 4.615, 6.199], [4.386, 3.16, 11.561], [1.226, 3.705, 5.447], [8.978, 6.001, 9.476], [7.694, 4.825, 11.697], [8.76, 9.914, 6.38], [3.258, 1.998, 5.391], [0.075, 10.177, 9.674], [3.354, 0.11, 11.808], [5.928, 2.21, 9.637], [5.905, 3.945, 17.243], [8.634, 4.934, 13.024], [2.073, 2.758, 8.315], [10.076, 5.029, 15.411], [3.641, 9.076, 22.917], [8.842, 3.747, 19.368], [0.817, 2.878, 16.635], [1.889, 7.961, 23.203], [3.68, 7.705, 19.166], [1.905, 5.172, 20.742], [5.488, 2.525, 21.031], [5.37, 6.863, 17.17], [9.015, 1.246, 16.631], [5.496, 7.748, 21.056], [7.153, 10.024, 19.21], [5.248, 3.745, 19.258], [7.017, 5.798, 17.3], [8.891, 2.499, 21.046], [10.64, 0.048, 24.306], [8.888, 4.146, 24.732], [5.387, 4.145, 24.739], [10.566, 7.535, 19.066], [8.891, 1.34, 24.681], [1.892, 9.4, 24.73], [7.183, 2.323, 18.922], [5.268, 5.174, 20.771], [8.621, 4.072, 17.29], [10.639, 9.076, 22.916], [8.888, 9.398, 24.732], [5.389, 6.588, 24.682], [3.641, 5.296, 24.308], [10.636, 1.298, 22.721], [3.641, 0.045, 24.308], [1.886, 6.59, 24.675], [10.803, 9.939, 19.728], [1.885, 1.341, 24.678], [10.513, 1.124, 20.703], [1.769, 8.687, 18.998], [1.046, 0.116, 17.265], [7.14, 0.046, 24.308], [3.642, 3.826, 22.917], [8.888, 2.71, 23.206], [8.555, 7.036, 16.612], [7.135, 3.827, 22.918], [3.641, 1.299, 22.726], [5.39, 9.397, 24.735], [3.539, 6.257, 20.611], [7.134, 6.55, 22.726], [1.854, 7.75, 20.964], [7.137, 9.077, 22.916], [1.945, 1.968, 21.058], [10.639, 6.548, 22.722], [8.888, 7.961, 23.206], [7.138, 5.295, 24.31], [10.747, 6.209, 20.587], [3.798, 5.166, 18.642], [7.008, 1.059, 20.58], [8.806, 7.685, 21.112], [7.258, 2.455, 16.745], [1.892, 4.148, 24.732], [3.641, 6.549, 22.724], [5.393, 1.34, 24.684], [5.169, 0.046, 20.585], [8.891, 6.587, 24.676], [7.1, 6.324, 20.686], [5.453, 8.918, 19.307], [10.64, 3.824, 22.916], [5.389, 7.959, 23.207], [1.891, 2.71, 23.204], [10.64, 5.296, 24.305], [10.527, 4.793, 18.729], [8.932, 8.984, 19.588], [10.205, 2.058, 18.915], [5.388, 2.709, 23.208], [7.138, 1.301, 22.724], [4.652, 9.663, 17.558], [2.25, 7.795, 17.195], [1.628, 7.972, 14.332], [5.208, 9.922, 15.808], [3.502, 6.442, 17.116], [8.52, 4.529, 14.706], [8.961, 5.19, 20.787], [10.557, 1.416, 17.287], [3.753, 5.978, 15.242], [1.775, 5.256, 16.852], [7.168, 7.492, 19.004], [8.032, 2.931, 14.85], [3.556, 1.201, 20.499], [9.076, 9.376, 17.544], [6.94, 9.106, 15.709], [2.844, 10.353, 19.811], [9.703, 9.06, 14.905], [4.54, 0.385, 14.206], [3.844, 2.187, 19.155], [5.281, 8.977, 12.512], [1.035, -0.072, 13.106], [4.223, 8.43, 15.02], [8.561, 8.642, 16.167], [0.323, 4.527, 16.961], [7.21, 5.366, 15.291], [8.785, 10.499, 20.968], [0.482, 8.857, 13.731], [7.097, 4.904, 19.194]]}, "run_times": ["melt and quench of 2 cells with the learned potential PET-MAD, 64 runs (172 atoms): 3,737 to 7,446 s each on 4 vCPUs (AMD EPYC, Intel Xeon).", "r²SCAN relaxation, 128 runs (172 atoms): 113 to 1,363 s each on 16 vCPUs (AMD EPYC, Intel Xeon).", "HSE06 single point, 4 runs (172 atoms): 660 to 1,230 s each on 16 vCPUs (AMD EPYC, Intel Xeon)."]}